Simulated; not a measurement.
{"material": "amorphous SiO₂/largely crystalline HfO₂ with an oxide layer of 50% Ce and 50% Ge", "family": "dipole layers between amorphous silica and largely crystalline hafnia", "design": {"dopant": "Ge", "codopant": "Ce", "share": 50}, "added_cations_1e14_per_cm2": {"Ce": 3.63, "Ge": 3.63}, "method": "Learned potentials made this structure. NEP89 quenched the two films, and PET-MAD relaxed them, and then, with every mass set to 25 u, melted the middle of the stack at 5000 K, held it at 3200 K for 4.5 ps, cooled it to 1400 K in 9 ps and then to 100 K, and relaxed it. r²SCAN at 500 eV (PAW, Γ point, dipole correction) then relaxed it for up to 12 steps, towards 0.12 eV/Å. Atoms tagged 0 stayed where the potentials put them, and those tagged 2 moved as one body. The undoped stacks' and crystalline oxides' values were calculated beforehand in the DFT code, with the same PAW files. A threshold shift is the vacuum step of a blank, which is the same stack with a layer of HfO₂, less this stack's.", "check_against_measurements": "This method missed its check: for six elements, differences between mean shifts were 0.32 V off, where 0.25 was allowed and predicting no change gives 0.44. That supports a large change's direction, and not its size. The other quantities are unchecked. No measured shift was compared for Ce. No measured shift was compared for Ge.", "limits": "There is no silicon channel, gate metal or fixed charge, and the layer was put at the interface by hand. The potentials have no explicit long-range electrostatics. PET-MAD's energies favour large dipoles more than r²SCAN's do, so it probably exaggerates differences between layers. The slab's free faces can set its gap. The melt's height is fixed by an assumed volume for each oxide, which the added thickness mostly repeats.", "note": "This is one small glass. Its step scatters from glass to glass by 0.6 to 1.2 V, depending on the layer, so only the mean of many is a prediction. A state's shares are as the DFT code divides it among the atoms, and another division would give other shares.", "zero_of_the_shifts": "The blank only adds HfO₂ to HfO₂, which should shift nothing, yet its vacuum step lies 0.26 ± 0.05 V from that of the stack with no layer, for an unknown cause. So the zero of these shifts is unsure by about that much, and those from the blank were mostly more negative than the measured ones.", "threshold_shift_of_all_cells_V": {"mean": -0.392, "standard_error": 0.061, "cells": 122, "mean_from_the_stack_with_no_layer": -0.126}, "r2SCAN": {"vacuum_step_hafnia_less_silica_eV": -2.107, "slab_gap_eV": 1.808, "highest_filled_state_shares": {"O": 0.86, "Si": 0.01, "Hf": 0.02, "Ce": 0.11, "Ge": 0.01}, "lowest_empty_state_shares": {"O": 0.03, "Si": 0.0, "Hf": 0.0, "Ce": 0.96, "Ge": 0.0}, "threshold_shift_V": 0.481, "largest_force_left_eV_per_angstrom": 0.097, "dopants": {"Ce": {"effective_coordination_number": 4.89, "oxygen_bond_angstrom": 2.216, "share_of_its_oxygens_on_Si": 0.5, "share_of_its_oxygens_on_Hf": 0.25}, "Ge": {"effective_coordination_number": 4.19, "oxygen_bond_angstrom": 1.771, "share_of_its_oxygens_on_Si": 0.35, "share_of_its_oxygens_on_Hf": 0.47}}, "Si_O_Si_bridges": 39, "oxygens_on_one_Si": 19, "O_O_bonds": 0}, "structure_from_the_learned_potentials": {"cell_angstrom": [10.5, 10.5, 30.0], "elements": "O Si O O O O O O O O O O O Si Si Si O O Si Si O O O O Si Si O Si Si O Si O Si O O O O Si O Si Si O O O Si O O O O O Si O O O O O O O Si O Si O Si O O Si Si Si Si O O O O Hf O O O Hf O O O Hf O O Hf O O Hf Hf O O Hf O O O O Hf O O O O Hf Hf O Hf O Hf Hf O Hf O O O Hf O O Hf O O Hf O O O Hf Hf O Hf O O O O Hf Hf O O Hf O O O O O Hf O O Ce O Ge O O Ce Ce O Ce O O O O Ge O O O O O O Ge Ge O O", "tags": "100110001110111100110010000011100110110001111101011010011110000111001100121121222111221122211111122121222221211212221121221121112212211221112221111111111111111111111111", "positions_angstrom": [[4.924, 7.517, 12.965], [8.002, 7.991, 6.378], [7.133, 3.147, 7.749], [8.086, 6.396, 9.719], [3.244, 5.407, 11.164], [8.863, 3.274, 5.841], [6.727, 7.056, 5.991], [1.797, 2.548, 8.828], [10.358, 7.59, 12.703], [3.546, 2.846, 11.941], [1.15, 6.813, 10.615], [3.029, 1.208, 6.914], [9.728, 10.452, 12.532], [5.915, 7.847, 11.7], [9.668, 3.424, 12.054], [0.342, 8.039, 11.262], [7.755, 9.486, 5.716], [6.931, 1.698, 5.492], [3.205, 4.396, 12.407], [8.719, 3.054, 17.612], [6.109, 5.636, 8.124], [7.339, 0.576, 7.852], [0.075, 3.418, 10.689], [2.779, 5.827, 8.73], [5.842, 5.8, 6.537], [6.678, 1.872, 8.619], [9.803, 2.257, 8.297], [6.895, 0.259, 6.294], [4.101, 9.477, 10.091], [10.252, 5.477, 14.786], [0.746, 4.287, 14.339], [10.271, 7.116, 8.509], [10.006, 3.238, 6.978], [8.982, 3.058, 19.273], [1.68, 1.144, 12.483], [5.298, 10.439, 6.296], [6.52, 4.271, 10.419], [3.281, 1.231, 12.246], [10.113, 4.796, 7.424], [2.876, 5.554, 7.13], [8.895, 7.682, 9.167], [7.017, 1.629, 10.154], [3.988, 0.794, 13.622], [5.559, 9.209, 10.818], [5.612, 2.502, 17.321], [8.533, 2.279, 12.062], [8.03, 8.326, 7.963], [1.948, 4.766, 13.334], [1.516, 6.285, 6.545], [5.723, 6.681, 10.598], [0.591, 0.232, 11.738], [4.183, 9.732, 8.462], [7.402, 8.163, 12.237], [0.881, 2.665, 6.329], [4.234, 6.1, 6.406], [9.492, 8.571, 10.376], [3.17, 8.906, 16.451], [3.588, 0.3, 10.914], [2.678, 6.548, 10.168], [3.01, 3.944, 6.936], [10.464, 6.344, 7.085], [6.355, 4.455, 5.722], [4.367, 0.51, 7.499], [0.002, 3.187, 13.41], [0.19, 0.871, 10.279], [6.614, 5.688, 9.677], [2.219, 2.569, 7.248], [7.271, 3.165, 6.136], [0.352, 2.294, 9.547], [3.372, 8.025, 10.21], [9.401, 7.14, 6.079], [5.075, 1.674, 8.402], [7.285, 2.354, 17.259], [9.123, 10.113, 24.08], [2.274, 8.953, 18.772], [4.86, 6.605, 15.687], [5.622, 8.65, 22.687], [9.202, 4.852, 20.459], [2.123, 0.872, 22.5], [2.124, 3.398, 22.688], [7.373, 0.906, 24.456], [9.054, 1.23, 20.383], [4.948, 1.247, 16.237], [0.37, 2.159, 20.926], [7.372, 7.531, 22.976], [3.871, 6.157, 24.448], [5.354, 6.142, 19.521], [2.149, 2.914, 20.164], [2.123, 10.115, 24.081], [3.874, 8.965, 24.508], [9.121, 0.867, 22.497], [3.448, 0.08, 17.648], [7.252, 2.09, 20.95], [5.691, 3.729, 18.742], [0.608, 7.235, 17.13], [7.323, 7.828, 20.831], [5.134, 5.515, 17.519], [3.873, 0.907, 24.451], [2.123, 8.648, 22.689], [7.653, 10.307, 19.922], [5.624, 6.124, 22.495], [2.151, 6.214, 20.224], [3.873, 2.282, 22.981], [9.123, 3.393, 22.692], [5.623, 4.866, 24.077], [7.37, 3.717, 24.506], [3.871, 7.533, 22.978], [9.19, 6.56, 17.107], [7.372, 8.965, 24.503], [5.428, 8.078, 20.073], [4.189, 2.36, 20.883], [0.374, 3.714, 24.506], [8.402, 7.494, 15.472], [5.624, 10.116, 24.08], [9.124, 8.644, 22.688], [0.37, 6.155, 24.456], [5.469, 4.397, 20.575], [0.778, 4.737, 20.449], [9.126, 6.116, 22.496], [1.873, 9.741, 20.524], [2.117, 6.121, 22.498], [3.873, 3.716, 24.506], [5.013, 1.366, 18.495], [8.987, 8.468, 19.835], [0.372, 7.528, 22.982], [10.343, 10.085, 20.174], [5.665, 0.898, 20.332], [3.029, 6.378, 18.182], [0.373, 8.964, 24.508], [7.372, 6.158, 24.448], [2.387, 0.878, 19.492], [2.122, 4.865, 24.08], [7.372, 2.28, 22.982], [0.647, 7.722, 20.787], [7.354, 4.749, 20.983], [0.373, 2.279, 22.98], [5.623, 3.399, 22.686], [2.043, 1.009, 16.72], [4.433, 9.879, 20.515], [1.816, 3.301, 18.303], [5.625, 0.873, 22.499], [9.123, 4.864, 24.08], [0.371, 0.904, 24.452], [9.222, 6.41, 19.292], [6.597, 8.462, 16.448], [8.972, 4.565, 17.169], [1.147, 2.478, 16.916], [6.403, 0.758, 12.708], [6.308, 9.924, 15.015], [8.746, 6.585, 13.505], [6.617, 3.379, 12.408], [3.354, 4.647, 20.477], [7.831, 0.064, 11.53], [5.001, 3.806, 16.512], [8.786, 4.767, 12.195], [5.369, 8.822, 18.238], [8.561, 8.458, 17.943], [5.205, 6.145, 14.05], [3.602, 7.526, 20.906], [1.298, 9.321, 11.37], [6.906, 6.386, 17.322], [6.265, 2.596, 14.293], [1.43, 3.547, 15.594], [4.516, 4.693, 13.322], [5.545, 0.961, 14.484], [2.236, 7.764, 17.375], [9.929, 2.075, 17.081], [6.818, 5.531, 13.773]]}, "structure_after_r2SCAN": {"cell_angstrom": [10.5, 10.5, 30.0], "elements": "O Si O O O O O O O O O O O Si Si Si O O Si Si O O O O Si Si O Si Si O Si O Si O O O O Si O Si Si O O O Si O O O O O Si O O O O O O O Si O Si O Si O O Si Si Si Si O O O O Hf O O O Hf O O O Hf O O Hf O O Hf Hf O O Hf O O O O Hf O O O O Hf Hf O Hf O Hf Hf O Hf O O O Hf O O Hf O O Hf O O O Hf Hf O Hf O O O O Hf Hf O O Hf O O O O O Hf O O Ce O Ge O O Ce Ce O Ce O O O O Ge O O O O O O Ge Ge O O", "tags": "100110001110111100110010000011100110110001111101011010011110000111001100121121222111221122211111122121222221211212221121221121112212211221112221111111111111111111111111", "positions_angstrom": [[4.883, 7.558, 12.903], [8.002, 7.991, 6.378], [7.133, 3.147, 7.749], [8.096, 6.393, 9.724], [3.31, 5.481, 11.151], [8.863, 3.274, 5.841], [6.727, 7.056, 5.991], [1.797, 2.548, 8.828], [10.419, 7.603, 12.699], [3.451, 2.913, 11.903], [1.156, 6.819, 10.591], [3.029, 1.208, 6.914], [9.733, 10.418, 12.526], [5.88, 7.916, 11.655], [9.688, 3.434, 12.057], [0.368, 8.049, 11.248], [7.755, 9.486, 5.716], [6.931, 1.698, 5.492], [3.169, 4.464, 12.38], [8.768, 3.133, 17.445], [6.109, 5.636, 8.124], [7.339, 0.576, 7.852], [0.114, 3.408, 10.708], [2.779, 5.827, 8.73], [5.842, 5.8, 6.537], [6.678, 1.872, 8.619], [9.803, 2.257, 8.297], [6.895, 0.259, 6.294], [4.064, 9.525, 10.087], [10.226, 5.601, 14.775], [0.74, 4.437, 14.298], [10.271, 7.116, 8.509], [10.006, 3.238, 6.978], [9.043, 3.135, 19.103], [1.64, 1.168, 12.479], [5.298, 10.439, 6.296], [6.46, 4.323, 10.408], [3.233, 1.298, 12.212], [10.113, 4.796, 7.424], [2.876, 5.554, 7.13], [8.895, 7.682, 9.167], [7.052, 1.694, 10.148], [3.969, 0.888, 13.58], [5.52, 9.288, 10.817], [5.67, 2.578, 17.177], [8.583, 2.265, 12.074], [8.03, 8.326, 7.963], [1.879, 4.916, 13.228], [1.516, 6.285, 6.545], [5.727, 6.768, 10.536], [0.584, 0.231, 11.728], [4.183, 9.732, 8.462], [7.37, 8.224, 12.19], [0.881, 2.665, 6.329], [4.234, 6.1, 6.406], [9.495, 8.563, 10.384], [3.251, 9.03, 16.295], [3.538, 0.364, 10.879], [2.689, 6.58, 10.148], [3.01, 3.944, 6.936], [10.464, 6.344, 7.085], [6.355, 4.455, 5.722], [4.367, 0.51, 7.499], [-0.016, 3.28, 13.45], [0.16, 0.87, 10.275], [6.606, 5.729, 9.662], [2.219, 2.569, 7.248], [7.271, 3.165, 6.136], [0.352, 2.297, 9.543], [3.356, 8.064, 10.202], [9.401, 7.14, 6.079], [5.075, 1.674, 8.402], [7.341, 2.422, 17.106], [9.196, 10.249, 23.918], [2.341, 9.068, 18.608], [4.871, 6.682, 15.602], [5.696, 8.785, 22.525], [9.269, 4.936, 20.253], [2.196, 1.008, 22.338], [2.197, 3.534, 22.527], [7.447, 1.042, 24.294], [9.131, 1.322, 20.224], [5.009, 1.289, 16.132], [0.432, 2.286, 20.769], [7.446, 7.667, 22.815], [3.945, 6.293, 24.286], [5.429, 6.253, 19.389], [2.224, 3.012, 20.03], [2.197, 10.25, 23.92], [3.948, 9.101, 24.346], [9.194, 1.003, 22.336], [3.515, 0.204, 17.491], [7.321, 2.22, 20.793], [5.814, 3.844, 18.606], [0.696, 7.33, 17.012], [7.395, 7.959, 20.669], [5.192, 5.601, 17.395], [3.947, 1.043, 24.29], [2.197, 8.784, 22.528], [7.714, 10.431, 19.754], [5.697, 6.26, 22.333], [2.217, 6.318, 20.065], [3.946, 2.418, 22.819], [9.196, 3.528, 22.53], [5.697, 5.002, 23.915], [7.443, 3.853, 24.345], [3.945, 7.669, 22.817], [9.278, 6.642, 16.915], [7.445, 9.101, 24.342], [5.491, 8.19, 19.915], [4.276, 2.478, 20.734], [0.448, 3.85, 24.345], [8.433, 7.6, 15.336], [5.697, 10.252, 23.918], [9.198, 8.78, 22.527], [0.444, 6.291, 24.295], [5.569, 4.506, 20.422], [0.83, 4.874, 20.351], [9.2, 6.252, 22.334], [1.982, 9.833, 20.363], [2.191, 6.257, 22.336], [3.947, 3.852, 24.345], [5.056, 1.499, 18.374], [9.071, 8.566, 19.66], [0.446, 7.663, 22.82], [10.416, 10.198, 20.003], [5.748, 0.997, 20.183], [3.125, 6.504, 18.035], [0.447, 9.1, 24.346], [7.446, 6.294, 24.286], [2.466, 0.992, 19.348], [2.196, 5.001, 23.918], [7.445, 2.416, 22.82], [0.725, 7.852, 20.632], [7.445, 4.882, 20.87], [0.447, 2.415, 22.819], [5.696, 3.535, 22.524], [2.11, 1.15, 16.581], [4.484, 10.0, 20.39], [1.807, 3.418, 18.196], [5.699, 1.009, 22.338], [9.197, 5.0, 23.919], [0.444, 1.04, 24.29], [9.306, 6.514, 19.117], [6.68, 8.56, 16.313], [8.989, 4.656, 17.043], [1.199, 2.604, 16.776], [6.344, 0.877, 12.605], [6.351, 9.985, 14.845], [8.722, 6.638, 13.369], [6.646, 3.399, 12.344], [3.425, 4.76, 20.303], [7.856, 0.11, 11.515], [5.009, 3.874, 16.411], [8.775, 4.765, 12.136], [5.432, 8.969, 18.115], [8.639, 8.567, 17.778], [5.175, 6.182, 13.97], [3.649, 7.66, 20.743], [1.311, 9.341, 11.336], [6.966, 6.496, 17.187], [6.322, 2.649, 14.268], [1.522, 3.751, 15.529], [4.454, 4.707, 13.348], [5.57, 1.026, 14.359], [2.324, 7.877, 17.21], [9.984, 2.18, 16.893], [6.791, 5.6, 13.67]]}, "run_times": ["melt and quench of 2 cells with the learned potential PET-MAD, 64 runs (168 atoms): 2,917 to 5,629 s each on 4 vCPUs (AMD EPYC, Intel Xeon).", "r²SCAN relaxation, 128 runs (168 atoms): 474 to 12,619 s each on 16 vCPUs (AMD EPYC, Intel Xeon).", "HSE06 single point, 4 runs (168 atoms): 518 to 1,249 s each on 16 vCPUs (AMD EPYC, Intel Xeon)."]}